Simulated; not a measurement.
{"formula": "BeTe", "space_group": "R-3m", "property": "lattice thermal conductivity", "of": {"temperature_K": 300}, "method": {"name": "the phonons' Boltzmann equation with three-phonon, four-phonon and isotope scattering, and wave-like tunnelling between branches, on forces from r²SCAN+rVV10", "program": "The DFT code, phono3py 4.13 and FourPhonon 1.3, with our own scripts for the force constants", "known_error": "In our test of r²SCAN+rVV10 near 300 K on 14 crystals of layers or chains, and none of molecules, it was typically a factor of 1.4 from the measured value, and mostly too high."}, "notes": ["The conductivity is a mean over directions, for the perfect lattice as it is at 0 K, whether or not that survives to this temperature.", "The force constants were fitted to the forces in 108 randomly displaced supercells, with Born charges found by perturbation theory with r²SCAN.", "Across weak bonds the value is the least sure: in three layered crystals, other random supercells moved it by 11 to 24%, and the ratio of the best direction to the worst by up to 37%.", "The strongest bonds set the cubic forces' share, which says little of a loosely held atom.", "The carriers' medians are weighted by the heat that each mode carries, and that of the free path needn't be the product of the other two. These medians follow whichever modes still carry the heat, so more scattering can raise them.", "The carriers' speed along a direction is only its part that way, and the figures that name no direction are of the mean.", "Branches are counted from the lowest at each wavevector.", "The phonons' mesh has 3,969 wavevectors, and a listed mode's share of the heat is that of all its equivalent wavevectors together. The modes nearest Γ also stand for the longer waves that the mesh misses, so their shares, and those of the lowest frequencies, depend on the mesh.", "The grains' walls are taken to scatter every phonon. The values by axis within one grain include tunnelling.", "Wavevectors q are in the reciprocal axes of the conventional cell.", "The values leave out spin–orbit coupling.", "The remaining notes are on the crystal's structure and ground state.", "The gap in r²SCAN+rVV10 is typically 20 to 30% too narrow, by our tests.", "With spin–orbit coupling a gap in r²SCAN+rVV10 is usually too narrow, so it needn't be nearer the real one than the gap without."], "values": {"conductivity_W_per_m_K": 21, "conductivity_by_axis_W_per_m_K": {"a": 30, "b": 30, "c": 2.2}, "isotopically_pure_conductivity_W_per_m_K": 22, "conductivity_in_100_nm_grains_W_per_m_K": 10, "conductivity_by_axis_within_one_100_nm_grain_W_per_m_K": {"a": 15, "b": 15, "c": 0.98}, "frequency_below_which_heat_is_carried_in_100_nm_grains_cm-1": {"50%": 72, "90%": 110}, "percent_of_heat_by_the_lowest_three_branches_in_100_nm_grains": 63, "lattice_thermal_diffusivity_mm2_per_s": 14, "isochoric_heat_capacity_MJ_per_m3_K": 1.5, "heat_carriers": {"median_free_path_nm": 68, "median_speed_km_per_s": 2.4, "median_lifetime_ps": 28, "percent_of_heat_capacity_that_carries_half_the_heat": 4.6}, "heat_carriers_along_the_best_direction": {"median_speed_km_per_s": 2.0, "median_lifetime_ps": 27, "percent_of_heat_capacity_that_carries_half_the_heat": 2.9}, "heat_carriers_along_the_worst_direction": {"median_speed_km_per_s": 1.2, "median_lifetime_ps": 74, "percent_of_heat_capacity_that_carries_half_the_heat": 0.19}, "frequency_below_which_heat_is_carried_cm-1": {"50%": 57, "90%": 104}, "percent_of_heat_by_frequency_cm-1": {"0 to 20": 7, "20 to 40": 27, "40 to 60": 20, "60 to 80": 17, "80 to 100": 18, "100 to 120": 8, "over 120": 3}, "percent_of_heat_by_branch": {"1": 15, "2": 29, "3": 28, "4": 16, "5": 10, "6": 0, "7 to 12": 1}, "modes_that_carry_the_most_heat": [{"branch": 3, "at": "q = (1/21, 0, 0)", "equivalent_wavevectors": 6, "frequency_cm-1": 22, "speed_km_per_s": 4.7, "lifetime_ps": 310, "percent_of_heat": 4.0}, {"branch": 3, "at": "q = (1/21, 0, 1/3)", "equivalent_wavevectors": 6, "frequency_cm-1": 22, "speed_km_per_s": 4.4, "lifetime_ps": 320, "percent_of_heat": 3.7}, {"branch": 2, "at": "q = (1/21, 0, 0)", "equivalent_wavevectors": 6, "frequency_cm-1": 13, "speed_km_per_s": 2.9, "lifetime_ps": 400, "percent_of_heat": 1.9}, {"branch": 2, "at": "q = (0, 1/21, 1/3)", "equivalent_wavevectors": 6, "frequency_cm-1": 14, "speed_km_per_s": 2.6, "lifetime_ps": 400, "percent_of_heat": 1.6}, {"branch": 3, "at": "q = (1/21, 1/21, 1/3)", "equivalent_wavevectors": 12, "frequency_cm-1": 37, "speed_km_per_s": 4.2, "lifetime_ps": 87, "percent_of_heat": 1.4}, {"branch": 3, "at": "q = (0, 1/21, 1/3)", "equivalent_wavevectors": 6, "frequency_cm-1": 23, "speed_km_per_s": 4.4, "lifetime_ps": 120, "percent_of_heat": 1.4}, {"branch": 3, "at": "q = (1/21, 1/21, 0)", "equivalent_wavevectors": 6, "frequency_cm-1": 37, "speed_km_per_s": 4.3, "lifetime_ps": 100, "percent_of_heat": 0.9}, {"branch": 2, "at": "q = (1/21, 1/21, 1/3)", "equivalent_wavevectors": 12, "frequency_cm-1": 24, "speed_km_per_s": 2.9, "lifetime_ps": 110, "percent_of_heat": 0.8}], "heat_capacity_weighted_anharmonic_linewidth_percent_of_frequency": 1.2, "cubic_forces_at_classical_thermal_displacements_percent_of_harmonic": 19, "four_phonon_percent_of_heat_carrying_phonons_scattering": 8, "tunnelling_percent_of_conductivity": 0}, "structure": {"cell": {"a": 3.953, "c": 20.874}, "sites": [["Be", "6c", 0, 0, 0.1279], ["Te", "6c", 0, 0, 0.2485]], "relaxed_in": "r²SCAN+rVV10", "starting_structure": "a calculated one from the Alexandria database"}, "ground_state": {"method": "r²SCAN+rVV10", "program": "dft", "energy_above_hull_meV_per_atom": 109, "magnetic_order": "none"}, "notes_on_the_results": {"notes": ["The conductivity would be 12% higher without four-phonon scattering, and 12% lower in the relaxation-time approximation.", "Our own correction for the longest sound waves, which phono3py's mesh samples poorly, gives 6% of the conductivity.", "By the fitted force constants, the lowest optical mode at Γ is 44 cm⁻¹, moving the atoms mostly perpendicular to c, with 95% of its kinetic energy on Te; and the lowest mode of the waves that double the cell, at q = (0, 0, 3/2), is 19 cm⁻¹, moving the atoms mostly perpendicular to c, with 93% of its kinetic energy on Te. Under 40 cm⁻¹ the fit can be off by tens of cm⁻¹, and can hide a weak instability. A mode can be low because its atoms are heavy, so these shares needn't show which atom is held most loosely.", "A separate calculation of its harmonic spectrum, by frozen waves, found no imaginary mode at its own wavevectors.", "The remaining notes are on the crystal's structure and ground state.", "The crystal lies 109 meV per atom above another structure of this formula, one from the Materials Project in space group F-43m."]}, "run_times": {"this_property": ["Drawing of randomly displaced supercells: 1 s on 4 vCPUs (AMD EPYC).", "r²SCAN+rVV10 single point, 64 runs: from 6 s (24 atoms, 18 k-points) to 27 s (32 atoms, 24 k-points) on 16 vCPUs (Intel Xeon), summing to 13 min.", "r²SCAN+rVV10 single point, 48 runs: from 10 s (16 atoms, 2×2×2 k-mesh) to 46 s (24 atoms, 12 k-points) on 4 vCPUs (Intel Xeon), summing to 18 min.", "r²SCAN DFPT permittivity and Born charges with their ground state (4 atoms, 108 k-points, 256-point k-mesh for the density and further k-points of its own for the field's response): 55 s on 4 vCPUs (Intel Xeon).", "phono3py and FourPhonon, phonon Boltzmann transport with three-phonon scattering and randomly sampled four-phonon processes, after a fit of force constants to given forces (4 atoms, 3,969 three-phonon q-points): 2.9 min on 16 vCPUs (AMD EPYC).", "Together these used 5.5 vCPU-hours."]}}